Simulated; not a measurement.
{"material": "amorphous Ge₀.₆Al₀.₄O₁.₁N₀.₄₇ on 4H-SiC", "family": "amorphous insulators on GaN and silicon carbide", "design": {"channel": "4H-SiC", "host": "Ge", "guest": "Al", "share": 0.4, "nitrogen": 0.3}, "what": "one cell of amorphous Ge₀.₆Al₀.₄O₁.₁N₀.₄₇", "formula": "Al19Ge29N23O52", "method": "Quenched from the melt with the learned potential PET-MAD, which also gave the vibrations, and relaxed with its cell in r²SCAN (our DFT code). The gap with vibrations is from one snapshot, so its difference from the gap at rest is noisy. A gap is at Γ. It passes over one filled level for every 20 anions, and up to as many empty ones that are spread over fewer than ten atoms. The optical permittivity is from r²SCAN in VASP.", "check_against_measurements": {"summary": "Barriers for holes were compared with 18 photoemission values from three groups, mostly of simple oxides on GaN. A change of insulator within one group's values was 0.63 eV off, against 1.03 eV for predicting no change, but among the metal oxides alone it was hardly better than predicting no change. Barriers for electrons failed the same check (1.6 eV off, no better than no change), and oxynitrides, the interface's own dipole and the other properties are unchecked.", "properties": {"barrier for holes": {"bar": "missed, with an error in a change of 0.63 eV, where 0.5 was allowed and predicting no change gives 1.03", "least_change_taken_as_resolved": "0.65 eV"}}, "failed": {"barrier for electrons": "an error in a change of 1.63 eV, against a bar of 0.50 and 1.60 for predicting no change"}}, "known_limit": "Against 12 measured cases on GaN and SiC, ten of this method's conduction edges were within about 0.8 eV, as often high as low. MgO's was about 3 eV too low, and that of an oxide of Al and Ti 1.5 eV too high. So a change in the barrier for electrons between insulators was no better than predicting none.", "caveats": ["By our own rule, a cell is partly crystallised if its cations' strongest Bragg peak is over half a perfect crystal's. Glassy ones have 0.15 to 0.4 of it, and some lie between.", "The hybrid's gaps of these glasses can miss those of real films by about 2 eV either way. Silica's is 9.9 eV against a measured 8.9 (Afanas'ev and Stesmans, 2000), and MgO's barriers on GaN are 2.3 eV for holes and 0.1 for electrons, against a measured 1.2 and 2.8 (Supardan and colleagues, 2019)."], "quench_ps": 15.0, "partly_crystallised": false, "density_g_cm3": 3.99, "optical_permittivity_zz": 3.381, "gap_ev": {"r2scan": 2.561, "hse06": 3.583, "dielectric_dependent_pbe0": 4.752, "dielectric_dependent_pbe0_with_vibrations": 4.463}, "cations": {"Al": {"anions_around": 4.421, "median_bond_angstrom": 1.835}, "Ge": {"anions_around": 4.103, "median_bond_angstrom": 1.807}}, "largest_force_left_ev_angstrom": 0.037, "structure_from_learned_potential": {"lattice_angstrom": [[11.702, 0.0, 0.0], [0.0, 11.702, 0.0], [0.0, 0.0, 11.702]], "sites_fractional": [["O", 0.4364, 0.1495, 0.9068], ["O", 0.8471, 0.0843, 0.5502], ["N", 0.6298, 0.769, 0.8175], ["O", 0.0434, 0.3787, 0.2972], ["N", 0.9298, 0.131, 0.2626], ["O", 0.7998, 0.0719, 0.0415], ["O", 0.5481, 0.3507, 0.0311], ["Ge", 0.5745, 0.1673, 0.4807], ["N", 0.3688, 0.4395, 0.5983], ["O", 0.1265, 0.4673, 0.5107], ["O", 0.411, 0.2048, 0.6939], ["N", 0.8511, 0.1187, 0.8008], ["N", 0.7342, 0.2752, 0.1824], ["N", 0.5606, 0.5663, 0.6792], ["Ge", 0.3707, 0.657, 0.9226], ["O", 0.5292, 0.8592, 0.2755], ["Ge", 0.666, 0.02, 0.0976], ["Al", 0.4257, 0.9618, 0.3272], ["Ge", 0.7932, 0.3728, 0.0793], ["Ge", 0.8132, 0.2281, 0.5303], ["O", 0.1873, 0.8529, 0.644], ["Ge", 0.4722, 0.3997, 0.3768], ["Ge", 0.235, 0.803, 0.2977], ["Al", 0.0029, 0.4937, 0.2184], ["Ge", 0.2912, 0.1256, 0.9022], ["Ge", 0.2691, 0.5108, 0.5059], ["Al", 0.5812, 0.2659, 0.1529], ["O", 0.8652, 0.8213, 0.3945], ["N", 0.058, 0.8928, 0.8507], ["Al", 0.5053, 0.2843, 0.9066], ["Al", 0.7576, 0.2445, 0.7876], ["Al", 0.5215, 0.1209, 0.751], ["O", 0.9235, 0.3002, 0.4546], ["O", 0.7707, 0.719, 0.0795], ["Ge", 0.8945, 0.0348, 0.6823], ["Ge", 0.9162, 0.7617, 0.0466], ["Al", 0.124, 0.193, 0.039], ["N", 0.8686, 0.8752, 0.6719], ["O", 0.6909, 0.7201, 0.3033], ["O", 0.0366, 0.6781, 0.7328], ["Ge", 0.1353, 0.9633, 0.7363], ["N", 0.1574, 0.1824, 0.1917], ["Al", 0.4262, 0.4922, 0.734], ["N", 0.599, 0.0909, 0.6151], ["Ge", 0.2417, 0.0559, 0.1759], ["O", 0.3756, 0.0622, 0.2346], ["Al", 0.1442, 0.6028, 0.0331], ["N", 0.9348, 0.4342, 0.0866], ["O", 0.5112, 0.0317, 0.4261], ["N", 0.3217, 0.8732, 0.4085], ["Ge", 0.7844, 0.1706, 0.2836], ["Ge", 0.584, 0.5945, 0.5269], ["O", 0.0191, 0.2716, 0.6507], ["Al", 0.0423, 0.2353, 0.28], ["Al", 0.7215, 0.6221, 0.1901], ["N", 0.3326, 0.4759, 0.3646], ["O", 0.2267, 0.2288, 0.5525], ["N", 0.4616, 0.2682, 0.4586], ["O", 0.3809, 0.7839, 0.8428], ["Ge", 0.1563, 0.2212, 0.6878], ["O", 0.7127, 0.6818, 0.5704], ["O", 0.1079, 0.7356, 0.3191], ["Al", 0.2643, 0.3988, 0.8779], ["Ge", 0.4915, 0.7118, 0.283], ["O", 0.2564, 0.6917, 0.0092], ["O", 0.4189, 0.3855, 0.8433], ["O", 0.9458, 0.453, 0.8256], ["O", 0.7618, 0.3004, 0.6486], ["Ge", 0.0072, 0.3848, 0.5499], ["Al", 0.9046, 0.02, 0.1505], ["O", 0.1455, 0.5526, 0.1786], ["O", 0.9111, 0.6076, 0.2692], ["O", 0.6252, 0.9009, 0.023], ["O", 0.5182, 0.9827, 0.8042], ["O", 0.2009, 0.3451, 0.7566], ["Ge", 0.2941, 0.5445, 0.2271], ["O", 0.3634, 0.4857, 0.1109], ["O", 0.0014, 0.7101, 0.5169], ["Al", 0.7033, 0.7989, 0.9523], ["O", 0.3151, 0.5581, 0.8191], ["Ge", 0.3632, 0.7798, 0.5233], ["N", 0.7481, 0.9877, 0.2322], ["O", 0.798, 0.293, 0.9401], ["Ge", 0.8086, 0.8246, 0.5405], ["O", 0.8513, 0.8136, 0.9143], ["O", 0.5582, 0.6069, 0.1973], ["O", 0.2458, 0.2611, 0.9643], ["Ge", 0.1195, 0.7211, 0.6061], ["N", 0.7076, 0.2094, 0.414], ["Ge", 0.6792, 0.6587, 0.7273], ["O", 0.6118, 0.2286, 0.8177], ["N", 0.2168, 0.0384, 0.0134], ["Al", 0.8909, 0.1586, 0.9446], ["N", 0.9834, 0.8842, 0.107], ["O", 0.0084, 0.656, 0.0043], ["Ge", 0.0036, 0.4115, 0.951], ["O", 0.7012, 0.495, 0.1028], ["O", 0.0431, 0.0403, 0.6471], ["N", 0.6855, 0.8939, 0.4786], ["O", 0.0203, 0.2612, 0.9484], ["N", 0.2107, 0.0955, 0.7732], ["O", 0.5632, 0.1224, 0.118], ["O", 0.4857, 0.6863, 0.4456], ["O", 0.8229, 0.6454, 0.7675], ["Ge", 0.0804, 0.9472, 0.993], ["Al", 0.9362, 0.5565, 0.7246], ["Ge", 0.566, 0.9537, 0.5535], ["Al", 0.5161, 0.4971, 0.0869], ["O", 0.9189, 0.4934, 0.5945], ["Al", 0.9381, 0.7932, 0.79], ["O", 0.147, 0.4703, 0.9568], ["N", 0.4687, 0.8469, 0.6179], ["Ge", 0.7108, 0.8677, 0.3276], ["O", 0.003, 0.0817, 0.0275], ["O", 0.5008, 0.6002, 0.9699], ["O", 0.5127, 0.3652, 0.2399], ["Ge", 0.3646, 0.2841, 0.5807], ["Al", 0.9717, 0.7114, 0.3677], ["O", 0.1971, 0.9146, 0.2052], ["N", 0.2579, 0.6637, 0.5521], ["Ge", 0.4989, 0.8425, 0.7755], ["N", 0.3393, 0.6952, 0.2472], ["O", 0.5926, 0.4837, 0.4295]]}, "structure_after_r2scan": {"lattice_angstrom": [[11.381, -0.231, 0.08], [-0.231, 11.577, -0.172], [0.08, -0.172, 11.926]], "sites_fractional": [["O", 0.4467, 0.1619, 0.8959], ["O", 0.8613, 0.0678, 0.5528], ["N", 0.6244, 0.7656, 0.8096], ["O", 0.0158, 0.3852, 0.2797], ["N", 0.9212, 0.132, 0.2517], ["O", 0.7912, 0.0575, 0.035], ["O", 0.5436, 0.3565, 0.0223], ["Ge", 0.5743, 0.1814, 0.479], ["N", 0.3519, 0.4465, 0.6032], ["O", 0.1477, 0.415, 0.4747], ["O", 0.4313, 0.2403, 0.7033], ["N", 0.8538, 0.1251, 0.8011], ["N", 0.7203, 0.2671, 0.1744], ["N", 0.5705, 0.5528, 0.6611], ["Ge", 0.3975, 0.6938, 0.9231], ["O", 0.5259, 0.8665, 0.29], ["Ge", 0.6507, 0.0065, 0.0903], ["Al", 0.4171, 0.9663, 0.34], ["Ge", 0.7862, 0.3708, 0.0815], ["Ge", 0.8256, 0.2082, 0.523], ["O", 0.184, 0.846, 0.6442], ["Ge", 0.4702, 0.3965, 0.3638], ["Ge", 0.2289, 0.7997, 0.3046], ["Al", 0.9947, 0.5036, 0.2074], ["Ge", 0.3015, 0.113, 0.9172], ["Ge", 0.2701, 0.5091, 0.4949], ["Al", 0.5649, 0.2566, 0.1337], ["O", 0.8631, 0.8316, 0.3917], ["N", 0.0506, 0.883, 0.8562], ["Al", 0.5043, 0.3084, 0.8881], ["Al", 0.7783, 0.2609, 0.782], ["Al", 0.536, 0.1422, 0.7479], ["O", 0.9555, 0.2669, 0.4492], ["O", 0.7625, 0.7094, 0.0903], ["Ge", 0.8971, 0.0321, 0.6899], ["Ge", 0.9061, 0.7532, 0.0411], ["Al", 0.1211, 0.192, 0.0537], ["N", 0.8708, 0.8724, 0.6737], ["O", 0.6782, 0.7271, 0.3112], ["O", 0.0333, 0.6709, 0.7303], ["Ge", 0.1434, 0.9488, 0.7504], ["N", 0.1534, 0.1861, 0.2046], ["Al", 0.4244, 0.5095, 0.7276], ["N", 0.6046, 0.1137, 0.6099], ["Ge", 0.2347, 0.0572, 0.1917], ["O", 0.3729, 0.065, 0.2485], ["Al", 0.1523, 0.6054, 0.0255], ["N", 0.9244, 0.4527, 0.0753], ["O", 0.5069, 0.0391, 0.4354], ["N", 0.3117, 0.8736, 0.4192], ["Ge", 0.7726, 0.1657, 0.2725], ["Ge", 0.5864, 0.5934, 0.5157], ["O", 0.0264, 0.2591, 0.6535], ["Al", 0.03, 0.2413, 0.2945], ["Al", 0.7269, 0.6187, 0.2071], ["N", 0.339, 0.4828, 0.3554], ["O", 0.24, 0.1969, 0.5661], ["N", 0.4606, 0.28, 0.4625], ["O", 0.4021, 0.8411, 0.8842], ["Ge", 0.1574, 0.1895, 0.6938], ["O", 0.7183, 0.6883, 0.5614], ["O", 0.1002, 0.7187, 0.3192], ["Al", 0.2571, 0.3742, 0.89], ["Ge", 0.4952, 0.7123, 0.2941], ["O", 0.2735, 0.6925, 0.0072], ["O", 0.4067, 0.4179, 0.8518], ["O", 0.9326, 0.4348, 0.819], ["O", 0.7904, 0.2971, 0.6375], ["Ge", 0.0277, 0.3625, 0.5504], ["Al", 0.8955, 0.0167, 0.1453], ["O", 0.147, 0.5517, 0.1661], ["O", 0.8877, 0.6089, 0.267], ["O", 0.6091, 0.8771, 0.0285], ["O", 0.5647, 0.0013, 0.7881], ["O", 0.2028, 0.3159, 0.7689], ["Ge", 0.2979, 0.5475, 0.2202], ["O", 0.3691, 0.4918, 0.1022], ["O", 0.9832, 0.7135, 0.5152], ["Al", 0.669, 0.7567, 0.9632], ["O", 0.3664, 0.6297, 0.7925], ["Ge", 0.3526, 0.7852, 0.5327], ["N", 0.7307, 0.9927, 0.2284], ["O", 0.8001, 0.2897, 0.9461], ["Ge", 0.8098, 0.832, 0.5368], ["O", 0.8316, 0.784, 0.9146], ["O", 0.5546, 0.6, 0.2096], ["O", 0.2527, 0.2515, 0.9791], ["Ge", 0.1057, 0.7143, 0.6017], ["N", 0.7162, 0.205, 0.412], ["Ge", 0.6769, 0.6611, 0.7138], ["O", 0.6253, 0.2636, 0.8077], ["N", 0.2191, 0.0324, 0.0285], ["Al", 0.8841, 0.1533, 0.9481], ["N", 0.973, 0.8804, 0.1038], ["O", 0.0151, 0.6595, 0.0008], ["Ge", 0.9953, 0.4104, 0.9468], ["O", 0.6937, 0.4923, 0.1117], ["O", 0.0577, 0.0442, 0.67], ["N", 0.6821, 0.9019, 0.4842], ["O", 0.0218, 0.263, 0.9626], ["N", 0.2347, 0.0758, 0.7842], ["O", 0.5468, 0.1101, 0.0974], ["O", 0.4825, 0.6884, 0.4522], ["O", 0.8201, 0.6331, 0.7545], ["Ge", 0.0769, 0.9417, 0.9972], ["Al", 0.9356, 0.5414, 0.7206], ["Ge", 0.5649, 0.9688, 0.5608], ["Al", 0.5266, 0.5064, 0.0848], ["O", 0.9569, 0.4863, 0.5884], ["Al", 0.9225, 0.7803, 0.7904], ["O", 0.1477, 0.4721, 0.9427], ["N", 0.4589, 0.8622, 0.6272], ["Ge", 0.6953, 0.8807, 0.3329], ["O", 0.0012, 0.0786, 0.025], ["O", 0.5329, 0.6394, 0.985], ["O", 0.4947, 0.3406, 0.233], ["Ge", 0.3643, 0.2908, 0.5874], ["Al", 0.958, 0.7141, 0.367], ["O", 0.1842, 0.9146, 0.2238], ["N", 0.2428, 0.6599, 0.5418], ["Ge", 0.5086, 0.8625, 0.7782], ["N", 0.3399, 0.7002, 0.25], ["O", 0.5982, 0.4881, 0.4101]]}, "run_times": ["r²SCAN and HSE06 on the channel's crystal in our DFT code (8 atoms): 8 s on 16 vCPUs (Intel Xeon).", "melt, quench and vibrations of the glass with PET-MAD, 6 runs (123 atoms): 1,290 to 2,899 s each on 4 vCPUs (AMD EPYC, Intel Xeon).", "r²SCAN relaxation of the glass in our DFT code, 6 runs (123 atoms): 88 to 394 s each on 16 vCPUs (AMD EPYC, Intel Xeon).", "levels of the glass in our DFT code, once with HSE06 and twice with dielectric-dependent PBE0, 6 runs (123 atoms): 463 to 954 s each on 16 vCPUs (AMD EPYC, Intel Xeon).", "melt and quench of the insulator on the channel with PET-MAD, 10 runs (294 atoms): 777 to 1,402 s each on 16 vCPUs (AMD EPYC, Intel Xeon).", "r²SCAN relaxation of the stack in our DFT code, 10 runs (390 atoms): 213 to 458 s each on 16 vCPUs (AMD EPYC, Intel Xeon)."]}